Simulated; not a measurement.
{"formula": "ZnV2O6", "space_group": "C2/m", "property": "point defect", "of": {"defect": "Ho on Zn's site"}, "method": {"name": "HSE06 supercell at one k-point, with the atoms relaxed from where r²SCAN left them after a search in PBEsol, and corrected for its size, with r²SCAN's changes of energy in a larger supercell of 144 atoms, with the 4f electrons of Ho held in the core, as many as Ho³⁺ has", "program": "VASP 6.6.1, with our DFT code for the band gap and the permittivities, and pydefect 0.10.1 for the correction", "known_error": "This sort of defect wasn't checked systematically, but donors' levels deeper than 0.1 eV were 0.3 eV from measured ones on average, and anion vacancies' 0.5 eV; any level at which the 4f shell of Ho gains or loses an electron is missing, and so is any charge that needs one; those tests had no larger supercell and no relaxation in the hybrid."}, "notes": ["Charges from +1 to −1 were calculated, in a supercell of 72 atoms whose images lie 9.6 Å apart. There, at one mean-value k-point, away from Γ, VASP relaxed eleven defect structures with PBEsol, and then, with r²SCAN, the best at each charge that the defect held. A relaxation stops, often at its first step in the second functional, once it is predicted to gain under 4 meV more in the first or 8 meV in the second, and that gain is counted. One that runs out of steps may have up to 50 meV left. The size correction (after Kumagai and Oba) uses a static permittivity of 10 to 27 by axis.", "Each charge's spin was chosen in PBEsol, at a k-point that splits degenerate levels, so a higher one may be the true one. Only the nearest neighbours are listed, so longer bonds may be left out.", "In such a compound of V, HSE06's gap may be too wide as well as too narrow, and the levels' depths err with it.", "The remaining notes are on the crystal's structure and ground state.", "A measured crystal that otherwise matches it is reported with a distortion to a lower symmetry, which the calculated one lacks.", "In our tests on thirteen oxides of pentavalent V, the gap in r²SCAN was from 13% narrower than the measured one to 30% wider, and more often wider."], "caution": "Some of these results are doubtful; see the notes after them.", "values": {"host_band_gap_eV": 3.99, "stable_charges": null, "transition_levels": [{"charges": "+1/0", "above_valence_band_eV": 2.48, "below_conduction_band_eV": 1.51}, {"charges": "0/-1", "above_valence_band_eV": null, "below_conduction_band_eV": null}], "capture_of_a_carrier": {"charge_before": 0, "captures": "hole", "zero_phonon_line_eV": 2.48, "relaxation_energy_eV": 0.83, "mean_phonon_energy_meV": 83, "huang_rhys_factor": null, "classical_barrier_to_nonradiative_capture_eV": 0.82, "emission_peak_if_radiative_eV": 1.65, "emission_width_at_300_K_eV": 0.64}}, "structure": {"cell": {"a": 9.265, "b": 3.478, "c": 6.632, "beta": 110.34}, "sites": [["Zn", "2a", 0, 0, 0], ["V", "4i", 0.1958, 0, 0.6607], ["O", "4i", 0.0379, 0, 0.7276], ["O", "4i", 0.3059, 0, 0.4325], ["O", "4i", 0.3458, 0, 0.8888]], "relaxed_in": "r²SCAN", "starting_structure": "a calculated one from the Materials Project"}, "ground_state": {"method": "r²SCAN", "program": "our DFT code", "energy_above_hull_meV_per_atom": 4, "magnetic_order": "none"}, "repeats": [{"of": "the study of a defect in HSE06", "report": ["Where the record gives no value, any figure that this repeat has for it isn't a value either.", "Our DFT code repeated one HSE06 run for each charge that counts, on the structure that was picked from VASP's runs, with other PAW files. Counting from the valence-band top, it has (+1/0) at 2.55 eV (2.48 eV); (0/−1) at 2.94 eV (2.88 eV). The defect's emission peaks at 1.67 eV (1.65 eV). The band is 0.66 eV wide (0.64 eV) at 300 K, but that keeps the phonons' energy from VASP's forces. The light is that of the transition that was picked from VASP's levels, and its relaxation is 0.87 eV (0.83 eV). VASP's values are in brackets. The relaxations, the gap, the step from the supercell's k-point to the true valence-band top and the permittivity weren't repeated. Our DFT code's orbitals weren't examined, so VASP's runs decide which states count. The larger supercell wasn't repeated, so our DFT code's energies are the first one's, with the changes that VASP found in the larger. The f projector that our DFT code uses for Ho was set by agreement with VASP, so this repeat isn't wholly independent.", "The repeat doesn't remove any doubt that the notes give."], "run_times": {"this_calculation": ["Our DFT code, HSE06 single point, 4 runs (72 atoms, 1 k-point): from 3.0 min (charged cell) to 14 min (spin-polarised) on 16 vCPUs (AMD EPYC), summing to 29 min.", "Our DFT code, HSE06 single point (72 atoms, 1 k-point): 49 s on 16 vCPUs (AMD EPYC).", "pydefect, finite-size charge corrections, 3 runs: 2 to 3 s each on 4 vCPUs (AMD EPYC), summing to 8 s.", "Our DFT code, r²SCAN single point with band energies (9 atoms, 240 k-points, bands at 26 k-points): 12 s on 4 vCPUs (AMD EPYC).", "Together these used 8.0 vCPU-hours."]}}], "notes_on_the_results": {"notes": ["VASP then relaxed the perfect cell and three of the defect's structures in HSE06, on the same lattice. The perfect cell's atoms moved by up to 0.04 Å, which gained 0.35 eV, and the defect's structures were given the same moves beforehand. The valence-band top is the perfect cell's highest level, moved by r²SCAN's step from its k-point to the true top. The gap of 3.99 eV is HSE06's by our DFT code on r²SCAN's structure, plus the 0.17 eV by which relaxing widened it at the cell's k-point.", "The study in r²SCAN has these doubts. At a charge of −1, but for the move of the conduction-band bottom to HSE06's, electrons are bound hardly more deeply than in the perfect crystal, if at all, and may lie on the host. So that charge isn't counted. Whether a charge more negative than 0 is stable isn't known, since that turns on an energy that this method can't give. The hybrid started only from its structures, so a level beside a charge of −1 isn't settled here either.", "With r²SCAN, VASP also relaxed the states that are stable or nearly so in a larger supercell, of 144 atoms whose images lie 12.6 Å apart, and corrected them likewise. That changed their energies by +0.01 eV at +1, −0.05 eV at 0 and +0.02 eV at −1. HSE06 wasn't run in that cell, and its energies at those charges are given the same changes.", "As the Fermi level rises through the gap, the defect's charge seems to go from +1 to 0, then −1. (+1/0) lies 2.48 eV above the valence-band top and 1.51 eV below the conduction-band bottom. (0/−1) isn't settled, and came out 2.88 eV above the valence-band top and 1.11 eV below the conduction-band bottom.", "Counting from the valence-band top, the study from r²SCAN's energies, in HSE06's gap of 3.82 eV on r²SCAN's structure, has (+1/0) at 2.77 eV; (0/−1) at 3.65 eV. Not all of that study's levels are settled.", "At a charge of +1, it has 6 O at 2.18 to 2.29 Å, where Zn had 6 O at 1.97 to 2.21 Å. At a charge of 0, with one unpaired electron and 86% of the atoms' spin on one V, it has 7 O at 2.15 to 2.50 Å, where Zn had 6 O at 1.97 to 2.21 Å, and lies 0.4 Å off the site. At a charge of −1, with two unpaired electrons and 85% of the atoms' spin on two V, it has 7 O at 2.15 to 2.48 Å, where Zn had 6 O at 1.97 to 2.21 Å, and lies 0.4 Å off the site.", "The defect's own relaxation in HSE06 gained 0.02 eV at +1, 0.14 eV at 0 and 0.45 eV at −1.", "At a charge of 0 the defect can capture a hole from the valence-band top, which frees 2.48 eV. The atoms then move, by 6.1 amu^½ Å in mass-weighted distance, and give 0.83 eV to phonons, so the emission peaks at 1.65 eV. Of that relaxation, 0.19 eV is the correction for the cell's size, mostly for the ions' polarisation beyond it. The motion and its forces are only those within the cell. By the forces that set off that motion, the phonons' mean energy is 83 meV, and so the Huang–Rhys factor is 10.0. That makes the band 0.62 eV wide at half its height in the cold, and 0.64 eV at 300 K. The two states' parabolas cross 0.82 eV up, which is the classical barrier to capture without light. Any error in HSE06's gap passes into these energies. Stiff modes rule the phonons' mean energy, and far softer ones the atoms' motion, so that Huang–Rhys factor can't be trusted. This isn't the light of a transition within Ho's own d or f shells, which wasn't calculated. In our one test, HSE06 put the emission of C in GaN 0.6 eV too low.", "The 4f electrons of Ho are held in the core, so any band edge, level or trapping that they would bring is left out. At a charge of −1 the extra electrons spread widely from each of the search's usual starting structures that settled in PBEsol, whose conduction band lies too low. So four distorted starting structures were relaxed again at a k-point where that band lies 0.10 eV higher. None gave a settled structure with those electrons localised in the gap. A DX centre isn't ruled out."]}, "run_times": {"this_property": ["Our DFT code, r²SCAN single point (9 atoms, 108 k-points): 6 s on 4 vCPUs (AMD EPYC).", "Our DFT code, HSE06 single point with band energies (9 atoms, 108 k-points, bands at 6 k-points): 59 s on 16 vCPUs (AMD EPYC).", "Our DFT code, r²SCAN single point with band energies (9 atoms, 240 k-points, bands at 4 k-points): 9 s on 4 vCPUs (AMD EPYC).", "Our DFT code, r²SCAN DFPT Γ-point phonons, permittivity and Born charges with their ground state (9 atoms, 144 k-points, further k-points of its own for the field's response): 16 s on 16 vCPUs (AMD EPYC).", "pydefect, finite-size charge corrections, 16 runs: 2 to 4 s each on 4 vCPUs, summing to 36 s.", "Its runs, timed or not, include those on the perfect crystal, and the semilocal search for the defect's structures."]}}